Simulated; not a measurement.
{"formula": "Sc2Ge2O7", "space_group": "C2/m", "property": "point defect", "of": {"defect": "interstitial H"}, "method": {"name": "r²SCAN supercell at one k-point, searched from several starting structures in PBEsol, corrected for its size, and set against HSE06's band edges", "program": "VASP 6.6.1, with our DFT code for the band edges and the permittivity, and pydefect 0.10.1 for the correction", "known_error": "Hydrogen's levels were 0.07 eV from measured ones on average in eight semiconductors, though in wide gaps it came out deep where a shallow state is also seen; formation energies were 0.5 eV off for Schottky and Frenkel pairs, nearly all in halides, and a like calculation of neutral oxygen vacancies was 0.8 eV off."}, "notes": ["Charges from +1 to −1 were calculated, in a supercell of 66 atoms whose images lie 9.8 Å apart. There, at one mean-value k-point, away from Γ, VASP relaxed eleven defect structures with PBEsol, and then, with r²SCAN, the best at each charge that the defect held. A relaxation stops, often at its first step in the second functional, once it is predicted to gain under 4 meV more in the first or 8 meV in the second, and that gain is counted. One that runs out of steps may have up to 50 meV left. The size correction (after Kumagai and Oba) uses a static permittivity of 12 to 43 by axis.", "Only its likeliest places were calculated, so a lower one may have been missed. Only the nearest neighbours are listed, so longer bonds may be left out. HSE06 often makes so wide a gap too narrow, by a few tenths of an eV or, in the widest, by over 2 eV, so levels may lie further from one edge or both than is given, and one just inside the true gap may be missed. The edges' error also passes into the formation energies of charged states, and of those with a shallow or localised carrier.", "The remaining notes are on the crystal's structure and ground state.", "The gap in r²SCAN is typically 20 to 30% too narrow, by our tests."], "caution": "Some of these results are doubtful; see the notes after them.", "structure": {"cell": {"a": 6.569, "b": 8.696, "c": 4.921, "beta": 102.68}, "sites": [["Sc", "4g", 0, 0.3093, 0], ["Ge", "4i", 0.2369, 0, 0.4039], ["O", "2c", 0, 0, 0.5], ["O", "4i", 0.4128, 0, 0.7296], ["O", "8j", 0.2382, 0.1669, 0.2046]], "relaxed_in": "r²SCAN", "starting_structure": "a calculated one from the Open Quantum Materials Database"}, "values": {"host_band_gap_eV": 6.33, "stable_charges": [1, -1], "transition_levels": [{"charges": "+1/-1", "above_valence_band_eV": 4.26, "below_conduction_band_eV": 2.08}], "formation_energy_with_fermi_level_at_valence_band_top_eV": {"+1": -2.8, "-1": 5.72}, "formation_energy_with_fermi_level_in_mid_gap_eV": 0.37, "growth_for_these_energies": {"favours_the_defect": "most", "chemical_potentials_from_elements_at_0_K_eV": {"H": -0.71}, "in_equilibrium_with": ["H₂ gas at 1000 K and 1 bar"]}}, "ground_state": {"method": "r²SCAN", "program": "our DFT code", "energy_above_hull_meV_per_atom": 11, "magnetic_order": "none"}, "notes_on_the_results": {"notes": ["The perfect crystal gains by a distortion that a defect or a carrier set off in another calculation, so it is probably unstable at 0 K, and these numbers are for the undistorted form.", "Aligned by the mean electrostatic potential, HSE06's valence-band top lies 0.78 eV below r²SCAN's, and its conduction-band bottom 0.45 eV above r²SCAN's, whose gap is 5.11 eV with the supercell's settings. Unless it is said below, a deep level stays put while those edges move, so its depth changes by that edge's shift.", "The level (+1/−1) takes more than one electron at once (negative U), and there the charge 0 lies 0.79 eV higher with its electron self-trapped (and its self-interaction taken out).", "At a charge of +1, it has 1 O at 0.99 Å. At a charge of −1, it has 1 Ge at 1.58 Å, and one O atom has moved 1.2 Å away from it.", "At a charge of −1 at least one starting structure didn't settle, or rearranged the whole cell, and is left out.", "These further numbers aren't settled. The distortion that traps the electron costs 2.53 eV, so that its light would peak at 2.52 eV.", "With the Fermi level at the valence-band top, the formation energy is 2.25 eV at a charge of 0. By these runs that charge is never stable.", "H₂ is taken as no richer than at 1000 K and 1 bar, and all else is at 0 K. Steam and hydrogen's other gaseous compounds are counted only as solids at 0 K, so in a crystal that hydrogen reduces easily the true formation energy is higher. With the Fermi level less than 2.80 eV above the valence-band top, or less than 0.62 eV below the conduction-band bottom, its energy is below zero, so it would form until it had pushed the Fermi level back.", "The remaining notes are on the crystal's structure and ground state.", "The crystal lies 11 meV per atom above another structure of this formula, one from the Materials Project in space group Fd-3m."]}, "run_times": {"this_property": ["Our DFT code, r²SCAN single point (11 atoms, 80 k-points): 5 s on 4 vCPUs (AMD EPYC).", "Our DFT code, HSE06 single point with band energies (11 atoms, 48 k-points, bands at 2 k-points): 27 s on 16 vCPUs (AMD EPYC).", "Our DFT code, r²SCAN single point with band energies (11 atoms, 144 k-points, bands at 4 k-points): 7 s on 4 vCPUs (AMD EPYC).", "Our DFT code, r²SCAN DFPT Γ-point phonons, permittivity and Born charges with their ground state (11 atoms, 80 k-points, further k-points of its own for the field's response): 20 s on 16 vCPUs (AMD EPYC).", "pydefect, finite-size charge corrections, 18 runs: 2 to 3 s each on 4 vCPUs (AMD EPYC), summing to 43 s.", "Its runs, timed or not, include those on the perfect crystal, and any on an element, but not those behind its hull of competing phases."]}}